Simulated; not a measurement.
{"formula": "Li2Mg2Si4O11", "space_group": "P-1", "property": "phonon spectrum", "method": {"name": "harmonic phonons by finite displacements in r²SCAN", "program": "The DFT code for the forces and phonopy 4.13 for the interpolation, with our own scripts for the force constants and sums", "known_error": "In our tests of r²SCAN on insulators without moments, the highest optical frequency at Γ, without any longitudinal shift, was typically 1.3% from the measured one (91 crystals) and the entropy at 298 K 1.2% (62), with nine in ten within about 6 and 4%, but one soft polar mode was 30% too low."}, "notes": ["The force constants are from frozen waves at 8 distinct wavevectors, on a superlattice that is at least 13 Å across.", "The LO–TO splitting is from Born charges and ε∞ found by perturbation theory with r²SCAN.", "The optical frequencies at Γ are without the shift of the longitudinal modes.", "The sums over the modes are given whether or not the crystal survives to each temperature, and leave out anharmonicity and thermal expansion.", "An instability between the calculated wavevectors could be missed, as could a weak one to a uniform strain.", "The Debye temperature is that of a Debye spectrum with the same mean frequency, and can lie far from the usual one, which rests on the sound waves.", "The dispersion's lines are in the reciprocal axes of the conventional cell, and run from Γ up to the wave that doubles the primitive cell. A point with * is interpolated, which is least sure for the lowest branches, and can make a real mode imaginary. At ζ = 0 the longitudinal modes have their shift for that direction. Only the lowest and the highest modes are listed, and … stands for the rest.", "Wavevectors q are in the reciprocal axes of the conventional cell.", "The remaining notes are on the crystal's structure and ground state.", "The gap in r²SCAN is typically 20 to 30% too narrow, by our tests."], "values": {"has_imaginary_modes": false, "highest_frequency_cm-1": 1176, "optical_frequencies_at_gamma_cm-1": [89, 112, 120, 120, 135, 147, 149, 157, 160, 168, 175, 182, 185, 194, 198, 198, 206, 209, 211, 225, 229, 233, 236, 245, 247, 251, 260, 266, 268, 272, 273, 279, 283, 292, 295, 298, 301, 302, 304, 306, 308, 319, 331, 332, 344, 351, 352, 358, 374, 375, 381, 382, 393, 399, 407, 410, 416, 427, 433, 435, 439, 446, 448, 468, 470, 478, 478, 489, 498, 503, 503, 523, 523, 526, 536, 546, 548, 566, 570, 668, 679, 684, 689, 710, 724, 753, 757, 772, 790, 922, 932, 954, 954, 965, 972, 974, 974, 975, 977, 987, 1035, 1042, 1054, 1054, 1055, 1069, 1076, 1095, 1116, 1147, 1148], "highest_longitudinal_frequency_at_gamma_cm-1": 1176, "frequencies_at_zone_boundary_cm-1": {"q = (0, 1/2, 0)": [53, 75, 83, 98, 102, 111, 126, 140, 145, 146, 154, 162, 174, 178, 188, 193, 195, 202, 206, 208, 209, 218, 218, 223, 228, 231, 239, 245, 246, 251, 268, 270, 273, 275, 278, 280, 286, 289, 295, 298, 306, 306, 311, 326, 331, 335, 343, 345, 353, 356, 369, 371, 375, 378, 384, 388, 398, 410, 418, 419, 429, 439, 440, 443, 451, 453, 454, 467, 485, 487, 492, 493, 503, 504, 523, 529, 534, 541, 545, 550, 572, 578, 666, 679, 687, 691, 718, 720, 756, 756, 779, 786, 936, 937, 949, 950, 967, 972, 973, 975, 976, 978, 1008, 1031, 1036, 1057, 1061, 1066, 1078, 1090, 1122, 1131, 1148, 1148], "q = (0, 1/2, 1/2)": [61, 76, 84, 114, 116, 121, 130, 134, 140, 149, 150, 154, 168, 169, 178, 188, 192, 204, 211, 212, 218, 220, 223, 232, 232, 235, 243, 243, 249, 252, 252, 256, 259, 264, 272, 286, 290, 296, 297, 299, 302, 312, 314, 327, 330, 337, 344, 347, 356, 358, 361, 363, 367, 383, 388, 397, 398, 406, 416, 423, 428, 430, 435, 439, 445, 459, 463, 473, 475, 482, 489, 491, 498, 508, 523, 523, 542, 545, 549, 555, 565, 590, 677, 681, 684, 702, 718, 720, 756, 756, 766, 794, 937, 938, 951, 961, 969, 973, 974, 975, 976, 978, 995, 1018, 1033, 1039, 1054, 1066, 1085, 1092, 1116, 1146, 1149, 1160], "q = (0, 0, 1/2)": [68, 82, 95, 102, 106, 111, 122, 134, 134, 149, 161, 164, 167, 177, 178, 181, 182, 196, 201, 209, 213, 214, 221, 224, 235, 239, 241, 245, 252, 254, 259, 266, 266, 270, 279, 280, 283, 292, 292, 297, 298, 310, 315, 320, 321, 329, 336, 352, 352, 357, 361, 366, 368, 384, 389, 398, 402, 405, 412, 419, 425, 429, 444, 447, 450, 455, 464, 468, 473, 485, 489, 505, 506, 517, 526, 529, 531, 537, 546, 559, 564, 591, 666, 685, 689, 692, 708, 720, 754, 758, 781, 782, 926, 933, 948, 958, 966, 972, 973, 974, 976, 978, 1021, 1035, 1038, 1042, 1062, 1069, 1076, 1082, 1108, 1147, 1148, 1168], "q = (1/2, 0, 0)": [70, 77, 93, 100, 115, 120, 131, 137, 140, 143, 153, 162, 170, 175, 182, 191, 191, 194, 201, 207, 213, 215, 218, 224, 230, 232, 241, 243, 248, 252, 254, 256, 263, 278, 281, 287, 287, 298, 303, 307, 311, 312, 320, 331, 332, 338, 340, 346, 353, 361, 364, 369, 377, 383, 384, 390, 393, 394, 399, 427, 427, 432, 441, 451, 452, 458, 459, 472, 474, 481, 486, 493, 499, 503, 518, 522, 544, 547, 556, 568, 580, 588, 660, 671, 683, 696, 699, 705, 762, 771, 788, 796, 916, 917, 947, 948, 970, 974, 976, 977, 1003, 1015, 1021, 1023, 1047, 1050, 1056, 1064, 1069, 1085, 1094, 1104, 1165, 1165], "q = (1/2, 0, 1/2)": [72, 79, 99, 100, 110, 124, 131, 131, 142, 149, 154, 154, 172, 177, 185, 189, 190, 201, 202, 205, 207, 214, 226, 228, 231, 234, 241, 246, 248, 252, 255, 265, 269, 273, 284, 286, 291, 292, 301, 302, 304, 306, 319, 325, 332, 333, 342, 349, 354, 355, 360, 368, 370, 378, 382, 389, 392, 398, 402, 427, 429, 441, 444, 452, 455, 458, 465, 471, 471, 475, 483, 486, 497, 510, 516, 522, 541, 551, 563, 569, 582, 588, 662, 667, 676, 697, 701, 708, 765, 769, 789, 798, 915, 916, 947, 957, 965, 975, 975, 977, 1007, 1017, 1018, 1021, 1041, 1044, 1049, 1064, 1077, 1083, 1104, 1106, 1158, 1170], "q = (1/2, 1/2, 1/2)": [73, 80, 101, 111, 119, 122, 137, 139, 148, 150, 153, 163, 168, 170, 173, 187, 193, 193, 201, 212, 213, 215, 222, 227, 234, 237, 241, 242, 244, 250, 251, 257, 268, 271, 282, 284, 290, 293, 297, 301, 307, 310, 320, 324, 332, 337, 346, 347, 348, 355, 360, 368, 374, 377, 383, 388, 397, 407, 410, 417, 427, 436, 443, 448, 453, 456, 460, 460, 479, 482, 483, 484, 499, 520, 524, 525, 538, 539, 555, 564, 579, 587, 651, 669, 683, 694, 702, 708, 764, 769, 791, 799, 926, 927, 947, 948, 966, 968, 977, 984, 989, 999, 1024, 1030, 1035, 1056, 1056, 1066, 1071, 1081, 1100, 1111, 1164, 1164], "q = (1/2, 1/2, 0)": [75, 84, 91, 114, 117, 126, 128, 130, 140, 149, 162, 162, 173, 173, 175, 181, 188, 193, 202, 207, 217, 217, 220, 222, 230, 234, 236, 240, 241, 251, 255, 257, 266, 270, 280, 287, 293, 295, 300, 304, 305, 319, 331, 334, 336, 338, 344, 353, 357, 361, 367, 369, 370, 378, 380, 386, 393, 393, 404, 414, 429, 436, 443, 446, 453, 454, 465, 466, 475, 477, 484, 492, 502, 511, 521, 526, 542, 545, 554, 554, 579, 591, 655, 664, 676, 694, 699, 714, 761, 772, 790, 801, 925, 926, 943, 946, 968, 970, 979, 980, 994, 997, 1027, 1040, 1046, 1046, 1048, 1054, 1069, 1099, 1099, 1108, 1154, 1170]}, "dispersion_cm-1": {"(ζ, 0, 0)": {"ζ = 0": [0, 0, 0, 89, 120, 120, 127, 135, 147, 149, 157, 162, 171, 175, 185, 191, 198, "…", 1080, 1095, 1117, 1148, 1170], "ζ = 1/4*": [45, 64, 89, 98, 99, 119, 134, 140, 143, 147, 160, 165, 169, 172, 176, "…", 1083, 1092, 1112, 1154, 1170], "ζ = 1/2": [70, 77, 93, 100, 115, 120, 131, 137, 140, 143, 153, 162, 170, 175, 182, "…", 1085, 1094, 1104, 1165, 1165]}, "(0, ζ, 0)": {"ζ = 0": [0, 0, 0, 89, 112, 120, 120, 135, 148, 149, 157, 160, 172, 175, 184, 185, 194, "…", 1095, 1116, 1129, 1147, 1148], "ζ = 1/4*": [33, 46, 78, 93, 105, 108, 122, 138, 145, 151, 154, 164, 173, 181, 183, "…", 1092, 1119, 1130, 1147, 1148], "ζ = 1/2": [53, 75, 83, 98, 102, 111, 126, 140, 145, 146, 154, 162, 174, 178, 188, "…", 1090, 1122, 1131, 1148, 1148]}, "(0, 0, ζ)": {"ζ = 0": [0, 0, 0, 89, 112, 120, 120, 135, 148, 149, 157, 160, 168, 175, 182, 185, 194, "…", 1093, 1095, 1147, 1148, 1170], "ζ = 1/4*": [40, 47, 80, 98, 107, 115, 122, 134, 138, 150, 157, 161, 167, 175, 179, "…", 1086, 1104, 1147, 1148, 1169], "ζ = 1/2": [68, 82, 95, 102, 106, 111, 122, 134, 134, 149, 161, 164, 167, 177, 178, "…", 1082, 1108, 1147, 1148, 1168]}}, "density_of_states": {"bin_width_cm-1": 100, "percent_of_modes": [3, 13, 18, 16, 13, 8, 4, 5, 0, 9, 8, 3]}, "mean_frequency_cm-1": 492, "mean_frequency_by_element_cm-1": {"Li": 325, "Mg": 299, "Si": 601, "O": 517}, "debye_temperature_of_the_mean_frequency_K": 943, "widest_gap_cm-1": 114, "branch_groups": [{"branches": 82, "range_cm-1": [0, 599], "kinetic_energy_percent": {"O": 56, "Si": 15, "Mg": 14, "Li": 14}}, {"branches": 6, "range_cm-1": [651, 732], "kinetic_energy_percent": {"O": 61, "Si": 36}}, {"branches": 4, "range_cm-1": [753, 801], "kinetic_energy_percent": {"Si": 70, "O": 28}}, {"branches": 22, "range_cm-1": [915, 1176], "kinetic_energy_percent": {"O": 69, "Si": 30}}], "zero_point_energy_meV_per_atom": 91.4, "vibrational_free_energy_meV_per_atom": {"50 K": 91, "100 K": 91, "200 K": 84, "298 K": 73, "600 K": 4, "1000 K": -137}, "vibrational_entropy_J_per_K_mol_atoms": {"50 K": 0.6, "100 K": 2.8, "200 K": 8.9, "298 K": 14.6, "600 K": 28.0, "1000 K": 39.6}, "isochoric_heat_capacity_J_per_K_mol_atoms": {"50 K": 1.5, "100 K": 5.5, "200 K": 12.2, "298 K": 16.2, "600 K": 21.6, "1000 K": 23.6}, "isochoric_specific_heat_at_298_K_J_per_g_K": 0.879, "mean_on_site_force_constant_N_per_m": {"Li": 51, "Mg": 152, "Si": 780, "O": 348}, "rms_displacement_along_one_axis_at_298_K_Å": {"Li": 0.146, "Mg": 0.083, "Si": 0.068, "O": 0.09}, "rms_displacement_along_one_axis_at_0_K_Å": {"Li": 0.096, "Mg": 0.053, "Si": 0.041, "O": 0.057}, "rms_displacement_by_axis_at_298_K_Å": {"Li": {"a": 0.151, "b": 0.16, "c": 0.129}, "Mg": {"a": 0.092, "b": 0.092, "c": 0.068}, "Si": {"a": 0.068, "b": 0.071, "c": 0.066}, "O": {"a": 0.095, "b": 0.092, "c": 0.087}}}, "structure": {"cell": {"a": 6.881, "b": 7.4, "c": 8.646, "alpha": 99.35, "beta": 101.11, "gamma": 104.73}, "sites": [["Li", "2i", 0.1077, 0.2912, 0.1949], ["Li", "2i", 0.3626, 0.749, 0.8452], ["Mg", "2i", 0.1304, 0.8814, 0.6011], ["Mg", "2i", 0.382, 0.1194, 0.3906], ["Si", "2i", 0.0202, 0.7243, 0.2251], ["Si", "2i", 0.2608, 0.1071, 0.9691], ["Si", "2i", 0.2676, 0.4754, 0.5934], ["Si", "2i", 0.4586, 0.7245, 0.2327], ["O", "2i", 0.0838, 0.9108, 0.3697], ["O", "2i", 0.1006, 0.2381, 0.9425], ["O", "2i", 0.1196, 0.4606, 0.7248], ["O", "2i", 0.1747, 0.3051, 0.4345], ["O", "2i", 0.1779, 0.9046, 0.8417], ["O", "2i", 0.2086, 0.6511, 0.181], ["O", "2i", 0.3188, 0.1149, 0.1569], ["O", "2i", 0.3164, 0.6954, 0.581], ["O", "2i", 0.4364, 0.0845, 0.627], ["O", "2i", 0.4757, 0.2408, 0.9342], ["O", "2i", 0.4806, 0.4537, 0.7043]], "relaxed_in": "r²SCAN", "starting_structure": "a calculated one from the Materials Project"}, "ground_state": {"method": "r²SCAN", "program": "dft", "energy_above_hull_meV_per_atom": 13, "magnetic_order": "none"}, "notes_on_the_results": {"notes": ["The zone's boundary is listed only where a wave doubles the cell. The softest mode there has 49% of its kinetic energy on O, 28% on Si and 14% on Li, and moves the atoms mostly along a. Li moves furthest."]}, "run_times": {"this_property": ["r²SCAN single point, 523 runs: from 8 s (38 atoms, 32 k-points) to 83 s (76 atoms, 16 k-points) on 16 vCPUs, summing to 3.8 h.", "r²SCAN DFPT permittivity and Born charges with their ground state (38 atoms, 30 k-points, further k-points of its own for the field's response): 51 s on 16 vCPUs (Intel Xeon).", "phonopy, phonon spectrum and thermal properties from given force constants (38 atoms): 63 s on 4 vCPUs (Intel Xeon).", "phonopy, phonon density of states from given force constants (38 atoms): 20 s on 4 vCPUs (Intel Xeon).", "phonopy, phonon dispersion from given force constants (38 atoms): 2 s on 4 vCPUs (Intel Xeon).", "Together these used 61 vCPU-hours."]}}